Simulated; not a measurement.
{"formula": "Ba4AgAuO6", "space_group": "Cmcm", "property": "point defect", "of": {"defect": "Ba vacancy", "site": ["Ba", "8e", 0.3536, 0, 0]}, "method": {"name": "r²SCAN supercell at one k-point, searched from several starting structures in PBEsol, corrected for its size, and set against HSE06's band edges", "program": "VASP 6.6.1, with our DFT code for the band edges and the permittivity, and pydefect 0.10.1 for the correction", "known_error": "This sort of defect wasn't checked systematically, but donors' levels deeper than 0.1 eV were 0.4 eV from measured ones on average, and anion vacancies' 0.6 eV, and localised holes were up to 0.8 eV too deep; formation energies were 0.5 eV off for Schottky and Frenkel pairs, nearly all in halides, and a like calculation of neutral oxygen vacancies was 0.8 eV off."}, "notes": ["At a charge of 0 or above, the vacancy's holes can bond the anions around it in many ways. So further starting structures brought those anions together, or moved one towards the empty site. The most promising new structures, if any, were also relaxed in r²SCAN, and count where it finds them clearly lower. A still lower one isn't ruled out.", "The remaining notes are on the crystal's structure and ground state.", "r²SCAN puts Cu's and Ag's filled d levels too high, so such a compound's gap is typically 0.8 to 1.5 eV too narrow, and can close."], "caution": "Some of these results are doubtful; see the notes after them.", "values": {"host_band_gap_eV": 3.06, "stable_charges": [0, -1, -2], "further_charges_may_be_stable": true, "transition_levels": [{"charges": "0/-1", "above_valence_band_eV": null, "below_conduction_band_eV": null}, {"charges": "-1/-2", "above_valence_band_eV": 0.64, "below_conduction_band_eV": 2.42}], "formation_energy_with_fermi_level_at_valence_band_top_eV": {"0": null, "-1": 3.37, "-2": 4.01}, "formation_energy_with_fermi_level_in_mid_gap_eV": 0.95, "growth_for_these_energies": {"favours_the_defect": "most", "chemical_potentials_from_elements_at_0_K_eV": {"Ba": -4.59}, "in_equilibrium_with": ["O₂ gas at 1000 K and 1 bar", "solid Ag₄Au₃ from Alexandria", "solid Ba₂AuO₃ (structure by analogy)"]}, "opposite_growth": {"chemical_potentials_from_elements_at_0_K_eV": {"Ba": -4.28}, "in_equilibrium_with": ["elemental Ag", "solid Ba₉Au₂O₁₂ from the Materials Project"], "adds_to_formation_energy_eV": 0.3}, "unpaired_electrons": {"-1": 1, "-2": 0}}, "structure": {"cell": {"a": 13.258, "b": 5.807, "c": 11.431}, "sites": [["Ag", "4c", 0, 0.4052, 0.25], ["Ba", "8e", 0.3536, 0, 0], ["Ba", "8g", 0.1457, 0.9338, 0.25], ["Au", "4a", 0, 0, 0], ["O", "8e", 0.1538, 0, 0], ["O", "8f", 0, 0.27, 0.6089], ["O", "8g", 0.1598, 0.4022, 0.25]], "relaxed_in": "r²SCAN", "starting_structure": "a measured one from the Crystallography Open Database"}, "ground_state": {"method": "r²SCAN", "program": "our DFT code", "energy_above_hull_meV_per_atom": 0, "magnetic_order": "none"}, "notes_on_the_results": {"notes": ["Charges from +2 to −2 were calculated, in a supercell of 72 atoms whose images lie 10.9 Å apart. There, at one mean-value k-point, away from Γ, VASP relaxed 30 defect structures with PBEsol, and then, with r²SCAN, the best at each charge that the defect held. A relaxation stops, often at its first step in the second functional, once it is predicted to gain under 4 meV more in the first or 8 meV in the second, and that gain is counted. One that runs out of steps may have up to 50 meV left. The size correction (after Kumagai and Oba) uses a static permittivity of 12 to 20 by axis. Of two sites it is on the one that is lowest at a charge of −2, by 0.11 eV in PBEsol. Its other charges were started only there, and on another site its levels may differ.", "Aligned by the mean electrostatic potential, HSE06's valence-band top lies 0.54 eV below r²SCAN's, and its conduction-band bottom 0.34 eV above r²SCAN's, whose gap is 2.18 eV with the supercell's settings. These values leave out spin–orbit coupling, which hardly changes the ground state's gap. Unless it is said below, a deep level stays put while those edges move, so its depth changes by that edge's shift.", "The level (0/−1) isn't given: a further hole may well be held like the one before it, but this method can't show how deeply. At the level (−1/−2) the hole is localised on a single Ag (one with 4 O neighbours), though it is at the point of spreading. Its energy is taken from the orbital that it empties, in the distorted cell with that orbital filled, since r²SCAN would spread it out, and moves with the valence-band top from r²SCAN to HSE06. In our tests holes that spread this far over their neighbours came out 0.2 to 0.3 eV too deep in a cell of the usual size. It isn't known whether the defect can turn positive.", "At a charge of −2, its 7 nearest O (at first 2.65 to 2.92 Å away) move about 0.2 Å outwards. At a charge of −1 the defect has the localised hole. 37% of its orbital is on one Ag, with 31% in all on three O nearby. The Ag's 4 bonds to O, of 2.10 to 2.54 Å, shorten by between 0.02 and 0.26 Å. The Ag moves 0.19 Å relative to those neighbours.", "The following capture's numbers are only for information, and aren't settled, since the carrier is loosely trapped, and in GaN such a one's emission came out 0.8 eV too low. At a charge of −1 the defect can capture an electron from the conduction-band bottom, which frees 2.42 eV. The atoms then move, by 3.1 amu^½ Å in mass-weighted distance, and give 0.50 eV to phonons, so the emission peaks at 1.93 eV. Of that relaxation, 0.20 eV is the correction for the cell's size, mostly for the ions' polarisation beyond it. The motion and its forces are only those within the cell. By the forces that set off that motion, the phonons' mean energy is 42 meV, and so the Huang–Rhys factor is 12. That makes the band 0.34 eV wide at half its height in the cold, and 0.41 eV at 300 K. The two states' parabolas cross 1.9 eV up, which is the classical barrier to capture without light. Any error in HSE06's gap passes into these energies.", "These further numbers aren't settled. A state at a charge of −1 isn't counted, since some of the charge is in a band. If it is counted, then by r²SCAN's own states, at +2, +1, 0, −1 and −2, without the trapped one, (0/−1) lies 0.46 eV inside the valence band, and (−1/−2) lies 0.21 eV above the valence-band top. A carrier in a wide orbital is counted from its band edge there, and moves with it from r²SCAN to HSE06. The energy of so spread a hole depends on the cell. At its one k-point, the perfect crystal's highest filled level lies 0.10 eV below the valence-band top.", "With the Fermi level at the conduction-band bottom, Ag on Ba's site and a distant vacancy of Ag together cost 0.9 eV less, so there this vacancy may turn into such a pair. With the Fermi level at the conduction-band bottom, Au on Ba's site and a distant vacancy of Au together cost 0.7 eV less, so there this vacancy may turn into such a pair.", "These numbers aren't settled, and are only for information. With the Fermi level at the valence-band top, the formation energy came out at 3.32 eV or less at a charge of 0. A bound isn't a run's energy, but that of the next charge with a weakly bound carrier added.", "O₂ is taken as no richer than at 1000 K and 1 bar, and all else is at 0 K. With the Fermi level less than 1.06 eV below the conduction-band bottom its energy is below zero, so it would form until it had pushed the Fermi level back.", "HSE06 often makes so wide a gap too narrow, by a few tenths of an eV or, in the widest, by over 2 eV, so levels may lie further from one edge or both than is given, and one just inside the true gap may be missed. The edges' error also passes into the formation energies of charged states, and of those with a shallow or localised carrier."]}, "run_times": {"this_property": ["Our DFT code, r²SCAN single point (24 atoms, 24 k-points): 23 s on 4 vCPUs (AMD EPYC).", "Our DFT code, HSE06 single point with band energies (24 atoms, 24 k-points, bands at 5 k-points): 4.9 min on 16 vCPUs (AMD EPYC).", "Our DFT code, r²SCAN single point with band energies (24 atoms, 75 k-points, bands at 4 k-points): 11 s on 16 vCPUs (AMD EPYC).", "Our DFT code, r²SCAN DFPT Γ-point phonons, permittivity and Born charges with their ground state (24 atoms, 40 k-points, further k-points of its own for the field's response): 8.4 min on 16 vCPUs (Intel Xeon).", "pydefect, finite-size charge corrections, 34 runs: 2 to 9 s each on 4 vCPUs (AMD EPYC), summing to 2.2 min.", "Its runs, timed or not, include those on the perfect crystal, and any on an element, but not those behind its hull of competing phases."]}}